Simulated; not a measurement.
{"formula": "CuTiVS4", "space_group": "Pmma", "property": "magnetic ground state among collinear orders", "method": {"name": "r²SCAN", "program": "dft", "known_error": "On metals of V to Ni other than oxides and halides in our tests, it told rightly whether a magnet has a net moment or is an antiferromagnet in 82 of 96, made strong magnets' net moments 14% too large on average, and gave moments to 13 of 22 that have no magnetic order. Its competing phases and elements may have used any of our builds. Put on one zero, their energies agreed within 0.13 meV per atom in nine of ten, but about one magnetic run in fifty ended in another state."}, "notes": ["The moments are spins alone, and a site's is that within a sphere whose radius is about 0.4 of its atom's shortest bond.", "A label such as Cu2 counts that element's sites, in the structure's order.", "The polarisation is averaged over about 0.1 eV.", "Moments that are too large can reverse the polarisation's sign, as they do in iron.", "In our tests r²SCAN made most magnetic metals' net moments too large, a few by over half. A weak moment can be several times too large, and even a large one may not be real.", "Without a U, r²SCAN can turn an insulating sulfide or selenide with moments into a metal, as r²SCAN did GaV₄S₈ in our tests, though most such metals had no gap in HSE06 either."], "caution": "Some of these results are doubtful; see the notes after them.", "structure": {"cell": {"a": 7.035, "b": 6.998, "c": 9.958}, "sites": [["Cu", "2e", 0.25, 0, 0.369], ["Cu", "2f", 0.25, 0.5, 0.1254], ["Ti", "2a", 0, 0, 0], ["Ti", "2d", 0, 0.5, 0.5], ["V", "4k", 0.25, 0.2651, 0.7483], ["S", "4i", 0.0176, 0, 0.7557], ["S", "4j", 0.0065, 0.5, 0.7445], ["S", "4k", 0.25, 0.241, 0.9942], ["S", "4k", 0.25, 0.2598, 0.5032]], "relaxed_in": "r²SCAN", "starting_structure": "a calculated one from the Materials Project"}, "values": {"magnetic_order": "ferromagnetic", "kind_of_order_is_decided_in_this_method": false, "net_moment_μB_per_formula_unit": 1.99, "magnetisation_T": 0.19, "site_moments_μB": {"Cu2": -0.05, "Cu1": -0.04, "Ti2": 0.19, "Ti1": 0.11, "V": 1.65, "S2": -0.06, "S1": -0.04}, "spin_polarisation_at_fermi_level_percent": 90, "list_of_orders": [{"order": "parallel spins", "energy_meV_per_magnetic_atom": 0}, {"order": "spins opposed in none of the V–V pairs at 3.50 Å and half at 6.10 Å", "energy_meV_per_magnetic_atom": 1.2}, {"order": "spins opposed in none of the V–V pairs at 3.50 Å and all at 6.10 Å", "energy_meV_per_magnetic_atom": 4.5}, {"order": "spins opposed in half of the V–V pairs at 3.50 Å and half at 6.10 Å", "energy_meV_per_magnetic_atom": 17.6}, {"order": "spins opposed in all of the V–V pairs at 3.50 Å and none at 6.10 Å", "energy_meV_per_magnetic_atom": 26}]}, "ground_state": {"method": "r²SCAN", "program": "dft", "energy_above_hull_meV_per_atom": 0}, "notes_on_the_results": {"notes": ["By their coarse meshes of k-points, the list's energies can be several meV off.", "The crystal's relaxation began in space group Imma with 14 atoms in the primitive cell, and didn't keep that symmetry.", "The magnetic order is undecided, since the lowest states are too close to rank with confidence. One of them has opposed spins and no net moment, and the values are for another.", "This is the lowest state found from 11 collinear starts. The list's distances and energies, per V, are from rougher runs with fewer k-points, on the structure to which parallel spins first relaxed. With the two compared states relaxed and with the full k-points, the best other state (spins opposed in half of the pairs at 3.50 Å and none at 6.10 Å) lies 3.1 meV per V higher. The list leaves out further states, from +22 up.", "Parallel spins gain 11.2 meV per V by a distortion that changes the crystal's symmetry, to which an opposed order led, and the comparison allows for that."]}}